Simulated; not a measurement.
{"formula": "LaCuOSe", "space_group": "P4/nmm", "property": "the gap in a hybrid made for molecules, with unscreened exchange at long range", "method": {"name": "a long-range corrected hybrid, starting from the crystal as relaxed in r²SCAN", "program": "dft", "settings": {"hybrid": "LC-wPBE"}, "run_in": "LC-ωPBE", "as_run": ["The DFT code calculated the crystal as relaxed in r²SCAN, with no atom moved, in LC-ωPBE, which has no exact exchange at short range and 100% at long range, on PBE."], "in_general": "CAM-B3LYP (Yanai et al., 2004) and LC-ωPBE (Vydrov and Scuseria, 2006) lack a crystal's screening. Spin–orbit coupling and zero-point motion are left out. Allowing for those, in our tests CAM-B3LYP's gaps were 1 to 3 eV too wide in semiconductors and main-group oxides, and LC-ωPBE's 4 to 5, reaching 5 and 7 with partly filled d shells. CAM-B3LYP was within about 1 eV in alkali halides and alkaline-earth fluorides. The DFT code gives the levels and the moments. Our own scripts find the band edges, taking levels between the k-mesh's points from a like hybrid of shorter range."}, "notes": ["The DFT code calculated the crystal as relaxed in r²SCAN, with no atom moved, in LC-ωPBE, which has no exact exchange at short range and 100% at long range, on PBE."], "structure": {"origin_choice": 2, "cell": {"a": 4.057, "c": 8.815}, "sites": [["La", "2c", 0.25, 0.25, 0.3596], ["Cu", "2a", 0.75, 0.25, 0], ["O", "2b", 0.75, 0.25, 0.5], ["Se", "2c", 0.25, 0.25, 0.8331]], "relaxed_in": "r²SCAN", "starting_structure": "a measured one from the Crystallography Open Database"}, "values": {"band_gap_by_LC-ωPBE_in_eV": 7.33}, "notes_on_the_results": {"notes": ["Band gap (LC-ωPBE): 7.33 eV, indirect, from Γ to Z. The least direct gap is 7.34 eV, at Γ. r²SCAN's own gap is 1.84 eV, and direct."]}, "run_times": {"this_calculation": ["LC-ωPBE single point (8 atoms, 64 k-points): 38 s on 16 vCPUs (AMD EPYC).", "The DFT code, double-range-separated hybrid single point with band energies (8 atoms, 64 k-points, bands at 2 k-points): 28 s on 16 vCPUs (AMD EPYC).", "Together these used 18 vCPU-minutes."]}}